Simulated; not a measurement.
{"property": "hyperfine couplings of a paramagnetic defect, as ESR and ENDOR would see them", "host": "β-Si₃N₄", "formula": "Si3N4", "defect": "an interstitial Rh", "symbol": "Rh_i", "charge": -2, "spin_S": "1/2", "method": "Every coupling is calculated by DFT, and not measured, in the plane-wave PAW program VASP 6.6.1 (a patched build), with the tensors as in Szász, Hornos, Marsman and Gali (Phys. Rev. B 88, 075202). Each is under its method's name: the screened hybrid HSE06; DD-PBE0, an unscreened hybrid with a share of 1/ε∞ = 0.248 of exact exchange (with ε∞ from r²SCAN in our DFT code); the meta-GGA r²SCAN; or the GGA PBEsol. With less exact exchange a trapped carrier tends to spread further. The cell has 168 sites, on r²SCAN's lattice from our DFT code, with the Γ point alone, a cutoff of 400 eV and the PAW files N, Rh_sv_GW and Si_GW. The starting structure and the spin came from an earlier search over sites, shapes and spins, in r²SCAN and HSE06 in our DFT code. HSE06 relaxed it at that spin, aiming at forces under 0.05 eV/Å. Each method was then made self-consistent at that one structure and spin, from HSE06's orbitals. The contact term includes VASP's perturbative term for the core's polarisation at N and Rh, which VASP finds with a GGA's potential in every method. It leaves out the frozen core's polarisation at Si. The calculation is scalar-relativistic, with no spin–orbit coupling, and so has no g shift and no orbital term. It has no vibrations either. Nuclear spins, moments and abundances are from EasySpin's table, after Stone (IAEA INDC(NDS)-0658 and 0650).", "lab_check": "For transition-metal guests' own nuclei, the method missed its check against 28 measured couplings: HSE06's median error in a coupling's size was 39%, with 8 within 30%. DD-PBE0's was 39%, r²SCAN's 51% and PBEsol's 48%. Even the 16 d³ and d⁵ ions of V to Fe, which have little orbital moment, were all too small in size in HSE06, by 30 to 57%. The 5 d⁷ and d⁸ ions of Co, Ni and Cu, whose orbital term is left out, were all too large, by 15 to 216%. For nuclei other than transition-metal guests' own, the method passed its check against 73 measured couplings of 45 centres: HSE06's median error in a coupling's size was 7%, with 65 within 30%. DD-PBE0's was 7%, r²SCAN's 10% and PBEsol's 19%. HSE06's median error in 16 measured quadrupole couplings' sizes was 8%, and 58 of 71 centres had the point group of their source's model. Signs weren't checked, and many of the measured values were read from abstracts or from others' tables. Another 8 measured centres have no finished calculation.", "known_error": "In tests in HSE06 on a few centres, the largest coupling of the atom with the most spin changed by up to 7% in a cell twice as large (5 centres, in SiC, AlN, Si₃N₄ and HfO₂), by up to 3% with a higher cutoff and finer grids (9 centres), and by under 1% when relaxed further (10). In the first two of those tests, weaker couplings changed by up to 11% and 6%. All of those were at the Γ point. For five more centres in smaller cells of InGaZnO₄, In₂O₃ and ZnO, three of them at a mean-value point, the higher cutoff and finer grids changed none by over 4%. In narrower gaps the spin reaches further, and the errors are larger: for Se⁺ in Si, in PBEsol, 512 sites on a mesh changed the nearest Si's coupling by about 20%, and a weaker one by over a factor of two. Each PAW file was tested on a few small radicals or free ions, against all-electron X2C in PySCF in the same functional, with the coupling's operator by our own code. Each isotope below has VASP's error in a for the worst test with s-like spin, and for the worst with pure p or d spin, whose a comes from polarisation alone, where there was such a test. Those errors are percentages of the all-electron HSE06 value, and a positive one lies on the side away from zero. With p or d spin, much of r²SCAN's and PBEsol's difference from HSE06 in a is this error in the core's treatment, so b and the atoms' spins compare the functionals more fairly. The field gradients weren't tested in that way. Quadrupole couplings of B, Zn, Ga, Ge and In may be somewhat off. Searching 47 defects again, with three times the random moves, found a state that was over 0.1 eV lower at 5 of their 154 stable charges (3%), all in oxides.", "definitions": "Couplings are for H = S·A·I, with the state's whole spin S, and include the sign of the isotope's magnetic moment. The isotropic part a is the contact term. The axial part b is half of the dipolar principal value of largest size, so an axial tensor has a + 2b along its axis and a − b across it. At g = 2, 28.0 MHz splits a line by 1 mT. Vzz is the electric field gradient's principal value of largest size, and η is |Vxx − Vyy|/|Vzz|. In the methods other than HSE06, b and Vzz are from the principal values whose axes lie nearest to HSE06's. An atom's spin is the net spin, in electrons, of all the space that is nearer to it than to any other atom, so a vacancy's is shared among its neighbours. The parts by angular momentum are those within its PAW sphere, which misses much of a diffuse orbital and can take in some of a neighbour's. Places are in Å from the defect's middle. They and the axes are in the Cartesian frame of the primitive cell below. A small v is a vacancy.", "notes": ["In the search this charge was never the lowest, at any Fermi level in the gap, so it would be seen only out of equilibrium, as after light or irradiation.", "In DD-PBE0, HSE06, PBEsol and r²SCAN VASP's core term at a nucleus of Rh was far from what its d spin would give, or differed too much between the methods, so that contact term isn't given.", "Spin lies in the d shell of Rh. Except in high-spin d⁵ and octahedral d³, the missing orbital term can change its couplings by up to a factor of three, or even their sign.", "A list of an atom's neighbours stops at twelve, so more can lie within its range of lengths."], "structure_in_HSE06": {"in_words": "One Rh lies between the sites, with 3 Si at 2.45 to 2.47 Å and 9 N at 2.55 to 2.97 Å.", "atoms_as_element_x_y_z_spin": ["Rh 0.00 0.00 0.00 0.26"]}, "spin_on_all_atoms_by_element": {"HSE06": {"N": 0.49, "Rh": 0.26, "Si": 0.25}, "DD-PBE0": {"N": 0.49, "Rh": 0.26, "Si": 0.25}, "r²SCAN": {"N": 0.5, "Rh": 0.25, "Si": 0.25}, "PBEsol": {"N": 0.49, "Rh": 0.29, "Si": 0.22}}, "isotopes": {"¹⁰³Rh": {"I": "1/2", "γ/2π_MHz/T": -1.348, "natural_abundance_percent": 100.0, "tests_on_radicals": {"with pure d spin": {"all_electron_a_in_HSE06_MHz": 95.3, "VASP's_error_percent": {"HSE06": 2, "r²SCAN": 7, "PBEsol": 1}}}}, "²⁹Si": {"I": "1/2", "γ/2π_MHz/T": -8.465, "natural_abundance_percent": 4.6832, "tests_on_radicals": {"with s-like spin": {"all_electron_a_in_HSE06_MHz": -416, "VASP's_error_percent": {"HSE06": 1, "r²SCAN": -5, "PBEsol": 2}}, "with pure p spin": {"all_electron_a_in_HSE06_MHz": -145, "VASP's_error_percent": {"HSE06": 3, "r²SCAN": -15, "PBEsol": 8}}, "VASP's_error_in_b_in_HSE06_percent": -1}}, "¹⁴N": {"I": "1", "γ/2π_MHz/T": 3.078, "Q_barn": 0.02044, "natural_abundance_percent": 99.632, "tests_on_radicals": {"with s-like spin": {"all_electron_a_in_HSE06_MHz": 127, "VASP's_error_percent": {"HSE06": 2, "r²SCAN": 13, "PBEsol": 5}}, "with pure p spin": {"all_electron_a_in_HSE06_MHz": 26.2, "VASP's_error_percent": {"HSE06": 6, "r²SCAN": 67, "PBEsol": 22}}, "VASP's_error_in_b_in_HSE06_percent": 3}}}, "about_the_shells": "No symmetry was imposed on the runs. The approximate point group has those of the crystal's operations that keep the nearby atoms within 0.07 Å (0.2 Å in a flexible network, if its bonds match), and the main spins and their couplings within 15%, in HSE06 or on a mesh if one was run. Spins and tensors are averaged over it, since the supercell and its k-point often have less symmetry than the defect. Where they split like nuclei by more than that, the group found is too low. A shell is the nuclei of one element that lie about as far from the defect's middle and whose principal values match within about 5% of the largest, by symmetry or by chance. Its values are their mean, and its place, neighbours and axis are those of one of them. Only the defect's own atoms, those with the most spin and the most strongly coupled are given, and none that lies nearly as close to the defect's image in the next cell. The values are for one frozen structure, whose spin can be gathered on fewer atoms than ESR finds. A real centre that hops or tunnels between like distortions shows their average, and one on another of the host's sites may differ.", "approximate_point_group": "C3h", "shells": [{"nucleus": "¹⁰³Rh", "count": 1, "role": "the defect's own and the one with the most spin in HSE06", "place_Å": "0.00 0.00 0.00", "neighbours": "3 Si at 2.45 to 2.47 Å and 3 N at 2.55 to 2.58 Å", "spin_on_each_atom": {"HSE06": 0.259, "DD-PBE0": 0.257, "r²SCAN": 0.247, "PBEsol": 0.288}, "spin_in_its_sphere_in_HSE06": {"s": 0.118, "p": 0.007, "d": -0.104, "f": 0.002}, "axial_b_MHz": {"HSE06": 0.96, "DD-PBE0": 0.89, "r²SCAN": 1.47, "PBEsol": 0.7}}, {"nucleus": "²⁹Si", "count": 3, "place_Å": "2.02 1.42 0.00", "from_the_nearest_atom_with_the_most_spin_Å": 2.47, "neighbours": "4 N at 1.77 to 1.85 Å and 1 Rh at 2.47 Å", "spin_on_each_atom": {"HSE06": 0.061, "DD-PBE0": 0.062, "r²SCAN": 0.063, "PBEsol": 0.046}, "spin_in_its_sphere_in_HSE06": {"s": 0.004, "p": 0.016, "d": 0.01}, "isotropic_a_MHz": {"HSE06": -36.2, "DD-PBE0": -36.5, "r²SCAN": -40.0, "PBEsol": -23.7}, "axial_b_MHz": {"HSE06": -7.02, "DD-PBE0": -7.07, "r²SCAN": -7.26, "PBEsol": -5.14}, "principal_values_in_HSE06_MHz": [-50.2, -29.2, -29.0], "axis_of_b_in_HSE06": "0.95 0.30 0.00"}, {"nucleus": "¹⁴N", "count": 3, "place_Å": "-1.04 2.33 0.00", "from_the_nearest_atom_with_the_most_spin_Å": 2.55, "neighbours": "3 Si at 1.73 to 1.78 Å and 1 Rh at 2.55 Å", "spin_on_each_atom": {"HSE06": 0.055, "DD-PBE0": 0.056, "r²SCAN": 0.056, "PBEsol": 0.055}, "spin_in_its_sphere_in_HSE06": {"s": 0.006, "p": 0.034}, "isotropic_a_MHz": {"HSE06": 16.2, "DD-PBE0": 16.2, "r²SCAN": 17.2, "PBEsol": 14.3}, "core's_part_of_a_in_HSE06_MHz": -2.52, "axial_b_MHz": {"HSE06": 2.7, "DD-PBE0": 2.72, "r²SCAN": 2.79, "PBEsol": 2.66}, "principal_values_in_HSE06_MHz": [21.6, 13.6, 13.4], "axis_of_b_in_HSE06": "-0.32 0.95 0.00", "quadrupole_coupling_eQVzz/h_MHz": {"HSE06": -1.66, "DD-PBE0": -1.67, "r²SCAN": -1.65, "PBEsol": -1.45}, "η_in_HSE06": 0.23}, {"nucleus": "¹⁴N", "count": 6, "place_Å": "1.42 2.10 -1.52", "from_the_nearest_atom_with_the_most_spin_Å": 2.96, "neighbours": "3 Si at 1.71 to 1.77 Å", "spin_on_each_atom": {"HSE06": 0.039, "DD-PBE0": 0.039, "r²SCAN": 0.04, "PBEsol": 0.036}, "spin_in_its_sphere_in_HSE06": {"s": 0.004, "p": 0.018}, "isotropic_a_MHz": {"HSE06": 11.9, "DD-PBE0": 11.9, "r²SCAN": 12.9, "PBEsol": 9.81}, "core's_part_of_a_in_HSE06_MHz": -1.26, "axial_b_MHz": {"HSE06": 1.5, "DD-PBE0": 1.52, "r²SCAN": 1.61, "PBEsol": 1.43}, "principal_values_in_HSE06_MHz": [14.9, 10.4, 10.4], "axis_of_b_in_HSE06": "0.38 0.83 -0.41", "quadrupole_coupling_eQVzz/h_MHz": {"HSE06": -2.22, "DD-PBE0": -2.23, "r²SCAN": -2.17, "PBEsol": -2.02}, "η_in_HSE06": 0.05}, {"nucleus": "²⁹Si", "count": 6, "place_Å": "-0.20 2.70 -1.47", "from_the_nearest_atom_with_the_most_spin_Å": 3.08, "neighbours": "4 N at 1.73 to 1.75 Å", "spin_on_each_atom": {"HSE06": 0.004, "DD-PBE0": 0.004, "r²SCAN": 0.003, "PBEsol": 0.004}, "isotropic_a_MHz": {"HSE06": 2.51, "DD-PBE0": 2.48, "r²SCAN": 2.41, "PBEsol": 2.39}, "axial_b_MHz": {"HSE06": -0.29, "DD-PBE0": -0.3, "r²SCAN": -0.3, "PBEsol": -0.33}, "principal_values_in_HSE06_MHz": [2.91, 2.7, 1.92], "axis_of_b_in_HSE06": "0.87 -0.44 0.22"}, {"nucleus": "²⁹Si", "count": 6, "place_Å": "5.19 1.14 -2.91", "from_the_nearest_atom_with_the_most_spin_Å": 6.05, "neighbours": "4 N at 1.72 to 1.74 Å", "spin_on_each_atom": {"HSE06": 0.001, "DD-PBE0": 0.001, "r²SCAN": 0.001, "PBEsol": 0.001}, "isotropic_a_MHz": {"HSE06": -2.81, "DD-PBE0": -2.74, "r²SCAN": -3.2, "PBEsol": -4.05}, "axial_b_MHz": {"HSE06": -0.05, "DD-PBE0": -0.05, "r²SCAN": -0.04, "PBEsol": -0.05}, "principal_values_in_HSE06_MHz": [-2.91, -2.78, -2.75]}, {"nucleus": "¹⁴N", "count": 6, "place_Å": "5.22 0.19 -1.46", "from_the_nearest_atom_with_the_most_spin_Å": 5.43, "neighbours": "3 Si at 1.73 to 1.74 Å", "spin_on_each_atom": {"HSE06": 0.002, "DD-PBE0": 0.002, "r²SCAN": 0.002, "PBEsol": 0.003}, "isotropic_a_MHz": {"HSE06": 1.57, "DD-PBE0": 1.55, "r²SCAN": 1.76, "PBEsol": 2.31}, "core's_part_of_a_in_HSE06_MHz": -0.01, "axial_b_MHz": {"HSE06": 0.08, "DD-PBE0": 0.08, "r²SCAN": 0.08, "PBEsol": 0.08}, "principal_values_in_HSE06_MHz": [1.73, 1.51, 1.49], "axis_of_b_in_HSE06": "0.93 0.15 -0.33", "quadrupole_coupling_eQVzz/h_MHz": {"HSE06": -2.45, "DD-PBE0": -2.46, "r²SCAN": -2.38, "PBEsol": -2.28}, "η_in_HSE06": 0.08}, {"nucleus": "¹⁴N", "count": 6, "place_Å": "-5.25 -0.21 2.91", "from_the_nearest_atom_with_the_most_spin_Å": 6.0, "neighbours": "3 Si at 1.73 to 1.74 Å", "spin_on_each_atom": {"HSE06": 0.003, "DD-PBE0": 0.003, "r²SCAN": 0.003, "PBEsol": 0.003}, "spin_in_its_sphere_in_HSE06": {"p": 0.001}, "isotropic_a_MHz": {"HSE06": 1.5, "DD-PBE0": 1.48, "r²SCAN": 1.74, "PBEsol": 2.03}, "core's_part_of_a_in_HSE06_MHz": -0.03, "axial_b_MHz": {"HSE06": 0.08, "DD-PBE0": 0.08, "r²SCAN": 0.09, "PBEsol": 0.08}, "principal_values_in_HSE06_MHz": [1.67, 1.42, 1.42], "axis_of_b_in_HSE06": "0.87 -0.02 -0.49", "quadrupole_coupling_eQVzz/h_MHz": {"HSE06": -2.41, "DD-PBE0": -2.41, "r²SCAN": -2.34, "PBEsol": -2.24}, "η_in_HSE06": 0.07}], "agreement_between_methods": {"about": "Each is against HSE06. The overlap is 1 − Σ|s − s′|/Σ(|s| + |s′|) over all atoms, and is 1 where their spins are the same. The counts and the mean are over the shells above that have a principal value of 5 MHz or more in HSE06, and the mean is of the changes' sizes, in the principal value whose axis lies nearest to that of HSE06's largest. DD-PBE0 has nearly HSE06's share of exact exchange in this host, so their agreement is little test.", "DD-PBE0": {"overlap_of_the_atoms'_spins": 1.0, "shells_with_the_same_sign_of_a": "3 of 3", "same_strongest_shell": true, "mean_change_in_the_largest_principal_value_percent": 0}, "r²SCAN": {"overlap_of_the_atoms'_spins": 0.98, "shells_with_the_same_sign_of_a": "3 of 3", "same_strongest_shell": true, "mean_change_in_the_largest_principal_value_percent": 8}, "PBEsol": {"overlap_of_the_atoms'_spins": 0.94, "shells_with_the_same_sign_of_a": "3 of 3", "same_strongest_shell": true, "mean_change_in_the_largest_principal_value_percent": 19}}, "host_crystal": {"space_group": "P6_3/m", "primitive_cell_Å": ["0.0000 0.0000 -2.9061", "3.8027 -6.5865 0.0000", "-7.6055 0.0000 0.0000"], "supercell_matrix": [[0, 2, 1], [0, 1, -1], [-4, -1, 0]], "nearest_image_Å": 13.2}, "run_times": ["a rough start in PBEsol or PBEsol+U, an HSE06 relaxation, and the couplings in HSE06 and then in the three other methods, in VASP (169 atoms): 7,325 s on 16 vCPUs (AMD EPYC)."]}